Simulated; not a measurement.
{"formula": "WMo2Te4Se2", "space_group": "P3m1", "property": "relaxed structure and formation energy", "method": {"name": "r²SCAN+rVV10", "program": "our DFT code", "known_error": "On layered crystals in our tests, it missed measured formation enthalpies by 0.08 eV per atom and volumes by 1.9% on average. Its competing phases and elements may have used any of our builds. Put on one zero, their energies agreed within 0.13 meV per atom in nine of ten, but about one magnetic run in fifty ended in another state."}, "notes": ["A learned potential took the relaxation's first steps, and DFT finished it. No distortion of lower symmetry was looked for, except any that an order of spins or orbitals brings, so the crystal may be unstable against one.", "The hull is built from a list of measured and predicted phases of these elements, in the same method. Most of those were relaxed by a learned potential and then loosely by DFT, which in a few left the potential's cell as it was.", "In our tests the cohesive energies of 22 transition metals missed by 0.4 eV per atom on average, and a compound carries its elements' errors in proportion.", "A label such as Mo1 counts that element's sites, in the structure's order.", "The formation energy is relative to bcc W, bcc Mo, trigonal Te and trigonal Se.", "With spin–orbit coupling a gap in r²SCAN+rVV10 is usually too narrow, so it needn't be nearer the real one than the gap without."], "caution": "Some of these results are doubtful; see the notes after them.", "values": {"formation_energy_eV_per_atom": -0.343, "energy_above_hull_meV_per_atom": 65, "cohesive_energy_eV_per_atom": 4.32, "band_gap_eV": 0.27, "gap_is_direct": true, "least_direct_gap_eV": 0.27, "density_g_per_cm3": 7.82, "volume_Å3_per_atom": 24.63, "magnetic_order": "none", "formation_energy_with_spin_orbit_eV_per_atom": -0.33, "band_gap_with_spin_orbit_eV": 0.0, "states_at_fermi_level_with_spin_orbit_per_eV_per_atom": 0.014, "dimensions_of_bonding": 2, "is_polar": true, "nearest_neighbours_Å": {"Mo–Se": 2.56, "Mo–Te": 2.71, "W–Te": 2.71}, "neighbours": {"W": "6 Te at 2.71 Å and 6 W at 3.46 Å [WTe₆ trigonal prism]", "Mo1": "6 Se at 2.56 Å [MoSe₆ trigonal prism]", "Mo2": "6 Te at 2.71 Å [MoTe₆ trigonal prism]", "Te1 and Te2": "3 Mo at 2.71 Å", "Te3 and Te4": "3 W at 2.71 Å", "Se1 and Se2": "3 Mo at 2.56 Å"}, "shortest_distances_of_other_pairs_Å": {"Mo–Mo": 3.46}, "lowest_mixture_of_other_formulas": [{"formula": "MoTe2", "space_group": "P6_3/mmc", "share_of_atoms": 0.667, "formation_energy_eV_per_atom": -0.306, "structure_is_from": "the Materials Project"}, {"formula": "WSe2", "space_group": "P6_3/mmc", "share_of_atoms": 0.333, "formation_energy_eV_per_atom": -0.614, "structure_is_from": "the Materials Project"}], "energy_above_that_mixture_meV_per_atom": 65}, "structure": {"cell": {"a": 3.457, "c": 21.42}, "sites": [["W", "1a", 0, 0, 0], ["Mo", "1b", "1/3", "2/3", 0.3167], ["Mo", "1b", "1/3", "2/3", 0.6646], ["Te", "1a", 0, 0, 0.5794], ["Te", "1a", 0, 0, 0.7499], ["Te", "1b", "1/3", "2/3", 0.0855], ["Te", "1b", "1/3", "2/3", 0.9144], ["Se", "1a", 0, 0, 0.2415], ["Se", "1a", 0, 0, 0.3919]], "relaxed_in": "r²SCAN+rVV10", "before_relaxation": {"source": "a calculated one from the Alexandria database", "space_group": "P3m1", "cell": {"a": 3.475, "c": 22.766}, "sites": [["W", "1a", 0, 0, 0], ["Mo", "1b", "1/3", "2/3", 0.3172], ["Mo", "1b", "1/3", "2/3", 0.6688], ["Te", "1a", 0, 0, 0.588], ["Te", "1a", 0, 0, 0.7497], ["Te", "1b", "1/3", "2/3", 0.0813], ["Te", "1b", "1/3", "2/3", 0.9187], ["Se", "1a", 0, 0, 0.2458], ["Se", "1a", 0, 0, 0.3885]]}}, "notes_on_the_results": {"notes": ["The values with spin–orbit coupling rest on a further run, with no atom moved. All the others leave it out. In our tests on six compounds, our DFT code and VASP differed by 0.01 eV per atom on average in the coupling's effect on the formation energy. The states at the Fermi level that it has with the coupling are averaged over about 0.1 eV, and the mesh of k-points doesn't resolve so few.", "With a gap as narrow as this crystal's, r²SCAN+rVV10 can put the wrong valley lowest, as it does in Ge.", "Through its 6 Te, W shares edges with 6 W. Through its 6 Se, Mo1 shares edges with 6 Mo. Through its 6 Te, Mo2 shares edges with 6 Mo.", "The strongest bonds, judged by their lengths, form layers, and the shortest contact between those is Te–Se at 3.89 Å.", "Another structure of this formula, one from the Materials Project in space group P3m1 too but with its atoms arranged differently, lies 24 meV per atom below the crystal. That structure has a formation energy of −0.367 eV per atom and 24.6 Å³ per atom, and is listed with 9 atoms in its primitive cell. On its own mesh of k-points, that structure's gap is 0.6 eV in r²SCAN+rVV10 (a full calculation, which looks between those k-points, may find it up to 1 eV narrower, or closed).", "No moments survive from a start with parallel spins.", "The band gap is direct, at H. The conduction bands are as low at K, to within 0.01 eV.", "With spin–orbit coupling any gap is at most 0.04 eV.", "In r²SCAN+rVV10, a gap as narrow as this crystal's is often half the real one, or less."]}, "run_times": {"relaxation_and_ground_state": ["The learned potential PET-MAD, first guess at the structure, which DFT may not use (9 atoms): 13 s on 4 vCPUs (Intel Xeon).", "Our DFT code, r²SCAN+rVV10 single point, 5 runs (9 atoms): from 9 s (98 k-points, light settings) to 24 s (288 k-points) on 4 vCPUs (Intel Xeon), summing to 79 s.", "Our DFT code, r²SCAN+rVV10 relaxation, 3 runs (9 atoms): from 6 s (144 k-points, 2 steps) to 15 s (225 k-points, 2 steps) on 16 vCPUs, summing to 34 s.", "Our DFT code, r²SCAN+rVV10 single point with band energies (9 atoms, 144 k-points, bands at 78 k-points): 12 s on 16 vCPUs (AMD EPYC).", "Our DFT code, r²SCAN+rVV10 single point with band energies (9 atoms, 144 k-points, bands at 10 k-points): 14 s on 4 vCPUs (Intel Xeon).", "Our DFT code, r²SCAN+rVV10+SOC single point with band energies (9 atoms, 98 k-points, bands at 11 k-points): 21 s on 16 vCPUs (Intel Xeon).", "Our DFT code, r²SCAN+rVV10+SOC single point with density of states (9 atoms, 144 k-points, 1,152-point k-mesh for the density of states): 2.6 min on 16 vCPUs (AMD EPYC).", "Together these used 67 vCPU-minutes."]}}